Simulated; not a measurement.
{"step": "the O vacancy + H₂ → 2 H on its cations", "site": "a vacancy of O", "place": "0.3 Å into the amorphous ZrO₂ from interface 1, amorphous ZrO₂ under amorphous SiO₂", "stack": "amorphous ZrO₂ on amorphous SiO₂", "series": ["the reactions of one O vacancy (at O71, a vacancy of O) in a stack of amorphous ZrO₂ on amorphous SiO₂, by the reagent", "the step the O vacancy + H₂ → 2 H on its cations, at the O vacancy of amorphous SiO₂ in a stack of amorphous ZrO₂ on amorphous SiO₂, by its depth at interface 1, amorphous ZrO₂ under amorphous SiO₂", "the O vacancy + H₂ → 2 H on its cations, at the vacancy that O71 leaves in a stack of amorphous HfO₂ on amorphous SiO₂, and in stacks of the same bonding, by the share of Zr among Hf and Zr"], "model": "The clean cell has 225 atoms and is 11.0 × 11.0 Å in the plane. It repeats 12 Å of amorphous ZrO₂ and 12 Å of amorphous SiO₂, with no vacuum. The periodic stack has 12 Å of amorphous ZrO₂ and 12 Å of amorphous SiO₂, with two abrupt interfaces and no hydrogen. Both glasses were melted and quenched together, with walls to keep their cations from mixing, on the learned potential NEP89, and then annealed on the learned potential PET-MAD, while a restraint kept the layers from polarising along the normal. This one was chosen from 12 that r²SCAN relaxed, by their energies, gaps, built-in fields and odd coordinations. It was made with Hf, of which Zr then replaced all. r²SCAN aged it by keeping whichever of 483 local disturbances lowered it, and relaxed its atoms and its period at a fixed area. It is one model of many possible local structures.", "method": "Plane-wave PAW DFT in our DFT code, with waves that fade out about a cutoff of 510 eV and end at 561, the one k-point (¼, ¼, ¼) and 0.01 eV of Gaussian smearing. A model of springs sketched routes for this step, with its possible partners and the sides from which they meet. A learned potential followed those, and proposed 2 routes. The meta-GGA r²SCAN took a single point at each one's top, and relaxed the ends of each, with all atoms free in a fixed lattice. It ran a climbing-image nudged elastic band of five inner images on 1 of them. The screened hybrid HSE06 then relaxed that route's ends and band again. The values in the double range-separated hybrid HISS are single points on HSE06's structures. The values in r²SCAN+rVV10 and the GGA RPBE are single points on r²SCAN's structures. The periodic images of each stage's fitted dipole are removed by this study's own model of layered dielectrics. Every functional's start, top and end were solved with a search for lower electronic states. This is one step at one site of one model, and another mechanism can be lower. The energies have no vibrations, tunnelling or temperature.", "known_errors": "Against 10 measured activation energies of H₂'s reaction with dangling bonds and of the H's loss, with zero-point terms, HSE06 was 0.35 eV off on average (16% of their size). That missed our marks, but beat predicting no change between like cases. The others' mean misses were: HISS 0.36 eV (17%), r²SCAN 0.39 eV (18%). At the Si and Ge of a channel, its barriers counted from H₂ in the gas were on average 0.33 eV too low (21%), and its energies to free an H atom 0.48 eV too high (18%). Some of the measured barriers count from H₂ dissolved in the oxide, which could move that first error by 0.1 eV (6%) either way. Those are all in Si, SiGe, SiC or SiO₂, and no other material's, passivant's or step's energy was checked. In 162 cases drawn at random, a wider search from another seed found a top over 0.1 eV lower in r²SCAN for 11, by up to 1.05 eV (65% of its barrier). In 124 cases, VASP's r²SCAN barrier on the same structures differed by 0.01 eV on average (0.9%). A site alone was relaxed once from the clean stack's structure, with no search for lower forms. ", "notes": ["In HSE06 and r²SCAN the start's H₂ is stretched, so it is bound to the site and not free.", "In r²SCAN an atom over 5 Å away moves by over 0.4 Å between the ends, so the energies may include a change in the stack itself.", "In r²SCAN another route's start, with the reactants placed otherwise, lies 0.29 eV under this one's, so the barrier from there is that much higher.", "The two paths differ in whether Zr28–O89 and Zr6–O79 change, so some of the functionals' spread may come from that."], "conventions": "The reaction energy is the end's less the start's. Each is this route's own local minimum, with the reactants or the products side by side, and their lowest form can lie well under it. Atoms keep their numbers in the clean stack, but for added ones and the site's own H, which follow those, and z runs across the layers. Each near atom is given in one periodic image, so a bond may cross the cell's edge. An IAO charge is an atom's charge in our DFT code's intrinsic atomic orbitals.", "bonds_in_HSE06": {"broken": ["Zr9–O204", "Zr11–O69", "Zr20–O50", "Zr28–O89", "H226–H227"], "formed": ["Zr8–H227", "Zr9–O100", "Zr14–O50", "Si131–H226"]}, "barrier_eV": {"HSE06": 0.15, "HISS": 0.19, "r²SCAN": 0.12, "r²SCAN+rVV10": 0.12, "RPBE": 0.16}, "reverse_barrier_eV": {"HSE06": 1.31, "HISS": 1.49, "r²SCAN": 1.28, "r²SCAN+rVV10": 1.29, "RPBE": 1.13}, "reaction_energy_eV": {"HSE06": -1.15, "HISS": -1.3, "r²SCAN": -1.16, "r²SCAN+rVV10": -1.16, "RPBE": -0.97}, "eV over the neutral site alone and H₂ in the gas": {"start": {"HSE06": 0.55, "HISS": 0.53, "r²SCAN": 0.46, "r²SCAN+rVV10": 0.35, "RPBE": 0.92}, "top": {"HSE06": 0.7, "HISS": 0.72, "r²SCAN": 0.58, "r²SCAN+rVV10": 0.48, "RPBE": 1.09}, "end": {"HSE06": -0.61, "HISS": -0.77, "r²SCAN": -0.7, "r²SCAN+rVV10": -0.81, "RPBE": -0.05}}, "agreement_of_the_functionals": {"spread_of_the_barrier": "0.07 eV, or 47% of HSE06's barrier", "all_give_the_reaction_energy_one_sign": true}, "paths": {"HSE06": {"distance_along_it_angstrom": [0.0, 0.8, 1.59, 2.5, 3.26, 4.12, 4.94], "uncorrected_energy_eV": [0.0, 0.15, -0.3, -0.55, -0.89, -1.06, -1.15], "lengths_angstrom": {"Zr8–H227": [4.06, 3.7, 3.53, 3.0, 2.36, 2.09, 2.04], "Zr9–O100": [3.54, 3.34, 3.11, 2.54, 2.23, 2.17, 2.15], "Zr9–O204": [2.49, 2.54, 2.57, 2.84, 2.98, 3.08, 3.14], "Zr11–O69": [2.59, 2.59, 2.57, 2.7, 2.85, 3.1, 3.31], "Zr14–O50": [2.98, 3.02, 3.08, 3.06, 2.99, 2.6, 2.29], "Zr19–H227": [2.16, 1.94, 1.92, 1.95, 2.03, 2.03, 2.01], "Zr20–O50": [2.3, 2.27, 2.24, 2.28, 2.34, 2.71, 3.13], "Zr28–O89": [2.74, 2.79, 2.79, 2.86, 2.9, 2.99, 3.05], "Si131–H226": [2.16, 1.76, 1.49, 1.48, 1.48, 1.48, 1.48], "H226–H227": [0.78, 1.03, 1.79, 1.86, 1.92, 1.9, 1.89]}}, "r²SCAN": {"distance_along_it_angstrom": [0.0, 0.78, 1.55, 2.39, 3.26, 4.15, 4.88], "uncorrected_energy_eV": [0.0, 0.12, -0.32, -0.59, -0.98, -1.1, -1.16], "lengths_angstrom": {"Zr6–O79": [3.14, 3.18, 3.2, 3.24, 3.23, 3.04, 2.8], "Zr8–H227": [4.03, 3.69, 3.51, 2.96, 2.25, 2.08, 2.03], "Zr9–O100": [3.5, 3.3, 3.07, 2.56, 2.23, 2.18, 2.17], "Zr9–O204": [2.5, 2.55, 2.58, 2.79, 2.95, 3.07, 3.12], "Zr11–O69": [2.51, 2.51, 2.51, 2.6, 2.77, 3.07, 3.25], "Zr14–O50": [2.97, 3.01, 3.05, 3.04, 2.95, 2.55, 2.3], "Zr19–H227": [2.15, 1.95, 1.92, 1.95, 2.03, 2.02, 2.0], "Zr20–O50": [2.3, 2.27, 2.25, 2.27, 2.35, 2.73, 3.09], "Si131–H226": [2.13, 1.77, 1.49, 1.48, 1.48, 1.48, 1.48], "H226–H227": [0.79, 1.02, 1.76, 1.87, 1.92, 1.9, 1.89]}}}, "hydrogen's_vibrations_in_r²SCAN": {"moving_atoms_with_all_others_held": ["H226", "H227"], "harmonic_modes_per_cm": {"start": [467, 681, 781, 829, 1290, 3526], "top": ["391i", 672, 1139, 1226, 1564, 1667], "end": [705, 829, 962, 1218, 1457, 2209], "H₂ in the gas": [4437]}, "zero_point_energy_to_add_eV": {"barrier": {"H": -0.081, "D": -0.057}, "top_over_H₂_in_the_gas": {"H": 0.11, "D": 0.08}, "reverse_barrier": {"H": -0.069, "D": -0.049}, "reaction_energy": {"H": -0.012, "D": -0.009}}}, "rates": {"about": "Estimates as (kT/h) exp(−barrier/kT), with any zero-point term above, and with no entropy or tunnelling. They are for atoms that already lie as at that end, so the supply of a reactant isn't in them. A barrier under 0.15 eV has none, nor has a path with no top between its ends, or an end that is held or that lies over a dip. The isotope ratio is from the harmonic partition functions of the modes above. An error of 0.1 eV is a factor of 18 at 125 °C, and of 6 at 400 °C.", "reverse at 125 °C": {"log10_per_second": {"HSE06": -2.8, "HISS": -5.1, "r²SCAN": -2.4, "r²SCAN+rVV10": -2.5, "RPBE": -0.5}, "spread_in_decades": 4.6, "rate_over_that_with_D_for_every_moving_H": 2.0}, "reverse at 400 °C": {"log10_per_second": {"HSE06": 3.9, "HISS": 2.5, "r²SCAN": 4.1, "r²SCAN+rVV10": 4.0, "RPBE": 5.2}, "spread_in_decades": 2.7, "rate_over_that_with_D_for_every_moving_H": 1.6}}, "electrons_in_HSE06": {"gap of amorphous ZrO₂, eV": 5.06, "start": {"iao_charges": {"H226": 0.02, "H227": 0.01, "Si131": 1.12, "Zr19": 1.36}, "localised orbitals over the valence edge of amorphous ZrO₂": [{"eV": 1.64, "spin": "both", "filling": 1.0, "largest_shares": {"Si131": 0.34, "Zr19": 0.13, "H226": 0.12, "O76": 0.08}}]}, "top": {"iao_charges": {"H226": -0.03, "H227": -0.13, "Si131": 1.35, "Zr19": 1.32}, "localised orbitals over the valence edge of amorphous ZrO₂": [{"eV": 1.55, "spin": "both", "filling": 1.0, "largest_shares": {"H227": 0.26, "Si131": 0.16, "H226": 0.15, "Zr19": 0.12}}]}, "end": {"iao_charges": {"H226": -0.2, "H227": -0.31, "Si131": 1.58, "Zr19": 1.49}, "localised orbitals over the valence edge of amorphous ZrO₂": [{"eV": 0.08, "spin": "both", "filling": 1.0, "largest_shares": {"H227": 0.35, "O100": 0.12}}, {"eV": 5.06, "spin": "both", "filling": 0.0, "largest_shares": {"Zr19": 0.14, "Zr8": 0.1, "H227": 0.06, "Zr25": 0.05}}]}}, "ends_in_HSE06": {"start": [{"atom": "H226", "bonds_angstrom": {"H227": 0.785, "Zr19": 2.123}, "bond_angles_degrees": [81.8]}, {"atom": "H227", "bonds_angstrom": {"H226": 0.785}}, {"atom": "Si131", "bonds_angstrom": {"O61": 1.656, "O76": 1.664, "O83": 1.672}, "bond_angles_degrees": [103.0, 103.6, 105.3]}, {"atom": "Zr19", "bonds_angstrom": {"O209": 1.943, "O100": 2.07, "O43": 2.085, "H226": 2.123, "O47": 2.154, "O198": 2.283}}], "end": [{"atom": "H226", "bonds_angstrom": {"Si131": 1.478, "Zr19": 2.332}, "bond_angles_degrees": [128.2]}, {"atom": "H227", "bonds_angstrom": {"Zr19": 2.01, "Zr8": 2.042}, "bond_angles_degrees": [115.0]}, {"atom": "Si131", "bonds_angstrom": {"H226": 1.478, "O61": 1.603, "O76": 1.607, "O83": 1.631}, "bond_angles_degrees": [103.1, 108.7, 108.8, 110.4, 111.9, 113.8]}, {"atom": "Zr19", "bonds_angstrom": {"O209": 1.966, "O43": 1.998, "H227": 2.01, "O47": 2.077, "O198": 2.119, "O100": 2.312, "H226": 2.332}}]}, "near_atoms_in_HSE06_angstrom": {"start": {"H227": [0.31, -0.18, 0.21], "H226": [-0.39, 0.08, 0.48], "Zr19": [0.19, 1.81, -0.61], "O177": [-0.38, -2.2, -0.79], "O198": [1.94, 0.45, -1.17], "O100": [-0.51, 0.6, -2.13], "O209": [1.2, 2.04, 1.04], "Zr25": [0.63, -1.21, -2.41], "O207": [1.81, -1.49, 1.38], "Si131": [-1.65, 1.42, 1.6], "O88": [-0.56, -1.63, 2.67], "Si136": [1.03, -1.23, 2.83], "Si148": [0.88, 1.83, 2.6], "O48": [1.2, 0.34, 3.1], "Zr36": [1.07, -3.24, 0.26], "O61": [-2.38, 0.17, 2.41], "Zr40": [3.41, -0.75, -0.2], "O76": [-0.71, 2.13, 2.78], "Zr8": [-2.44, 0.2, -2.75], "O47": [-1.16, 3.44, -1.0], "O91": [-3.29, -1.25, -1.52], "O220": [-1.34, -1.52, -3.27], "O43": [1.16, 3.06, -1.96], "O83": [-2.9, 2.5, 1.34], "Si122": [-1.81, -0.92, 3.47], "Zr14": [2.43, 1.62, -2.86], "O193": [-3.28, 1.75, -1.83], "O50": [4.62, -0.05, -1.74], "Si134": [-4.01, 2.87, 2.51], "O69": [-4.39, -0.06, -3.59], "O95": [-4.81, 1.51, 2.74], "Zr9": [-0.39, 1.55, -5.53], "Zr20": [-5.09, -1.83, -2.43], "O196": [-3.16, 3.57, 3.7], "Zr11": [-3.67, 0.42, -6.03], "O204": [-1.86, 0.88, -7.42], "O89": [0.98, -4.25, -8.82], "Zr28": [0.59, 4.59, -10.47]}, "top, those over 0.1 Å from the start": {"H227": [0.0, 0.0, 0.0], "H226": [-0.76, 0.46, 0.51], "O100": [-0.48, 0.69, -2.29], "Si131": [-1.68, 1.37, 1.71], "O61": [-2.41, 0.14, 2.51]}, "end, those over 0.1 Å from the start": {"H227": [-1.2, 0.18, -1.14], "H226": [-1.39, 0.76, 0.65], "Zr19": [0.02, 1.77, -0.91], "O177": [-0.32, -2.17, -0.87], "O198": [1.56, 0.35, -1.24], "O100": [-0.36, 1.04, -3.07], "O209": [0.87, 1.91, 0.85], "Zr25": [0.61, -1.16, -2.55], "O207": [1.68, -1.42, 1.34], "Si131": [-1.91, 1.33, 1.91], "O88": [-0.67, -1.57, 2.66], "Si136": [0.94, -1.19, 2.8], "Si148": [0.77, 1.82, 2.45], "Zr36": [1.1, -3.17, 0.19], "O61": [-2.59, 0.15, 2.77], "Zr40": [3.32, -0.7, -0.21], "O76": [-0.8, 2.09, 2.79], "O91": [-3.18, -1.3, -1.55], "O83": [-3.01, 2.42, 1.4], "Si122": [-1.87, -1.03, 3.62], "Zr14": [2.52, 1.56, -2.78], "O50": [4.12, 0.41, -1.62], "Si134": [-4.15, 2.91, 2.53], "O69": [-4.52, -0.04, -3.26], "O95": [-4.96, 1.55, 2.78], "Zr9": [-0.28, 1.5, -5.17], "Zr20": [-4.97, -1.91, -2.49], "O196": [-3.26, 3.6, 3.69], "Zr11": [-3.6, 0.52, -6.38], "O204": [-1.94, 0.84, -7.74], "O89": [1.1, -4.11, -8.74], "Zr28": [0.6, 4.46, -10.52]}}, "run_times": ["r²SCAN relaxation in our DFT code (225 atoms): 62 s on 16 vCPUs (AMD EPYC).", "r²SCAN single point with a search for lower states in our DFT code, 5 runs (224 to 226 atoms): 164 to 547 s each on 16 vCPUs (AMD EPYC, Intel Xeon).", "sketches of the reaction's routes from a model of springs: 4 s on 2 vCPUs (AMD EPYC).", "searches for saddles and their ends with a learned potential, and not DFT (226 atoms): 28 s on one shared H100.", "r²SCAN single point in our DFT code, 2 runs (226 atoms): 84 to 105 s each on 16 vCPUs (AMD EPYC 9755, Intel Xeon 6975P-C).", "r²SCAN relaxation of a reaction's end in our DFT code, 5 runs (224 to 226 atoms): 105 to 438 s each on 16 vCPUs (AMD EPYC, Intel Xeon).", "r²SCAN elastic band in our DFT code (226 atoms): 870 s on 16 vCPUs (Intel Xeon).", "HSE06 relaxation in our DFT code (225 atoms): 460 s on 16 vCPUs (AMD EPYC).", "HSE06 single point with a search for lower states in our DFT code (225 atoms): 636 s on 32 vCPUs (AMD EPYC).", "HSE06 relaxation of a reaction's end in our DFT code, 2 runs (226 atoms): 1,167 to 1,244 s each on 16 vCPUs (Intel Xeon).", "HSE06 elastic band in our DFT code (226 atoms): 102 s on one H100.", "HSE06 single point with a search for lower states in our DFT code, 4 runs (224 to 226 atoms): 37 to 40 s each on one H100.", "HSE06 relaxation of a reaction's end in our DFT code (224 atoms): 18 s on one H100.", "HISS single point with a search for lower states in our DFT code, 4 runs (224 to 226 atoms): 54 to 71 s each on one H100.", "HISS single point with a search for lower states in our DFT code (225 atoms): 663 s on 32 vCPUs (AMD EPYC).", "RPBE single point with a search for lower states in our DFT code, 5 runs (224 to 226 atoms): 114 to 245 s each on 16 vCPUs (AMD EPYC, Intel Xeon).", "r²SCAN+rVV10 single point with a search for lower states in our DFT code, 5 runs (224 to 226 atoms): 149 to 646 s each on 16 vCPUs (Intel Xeon).", "r²SCAN displacements of hydrogen in our DFT code, 3 runs (226 atoms): 411 to 787 s each on 16 vCPUs (Intel Xeon, Intel Xeon 6975P-C)."]}